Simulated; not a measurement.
{"series": "Responses to fields and strains: Hf0.5Zr0.5O2 with 2 X on cation sites and 1 W on cation sites, in a cell of 32 formula units, stress-free", "what_changes": "the element X", "about": "These values are gathered from the members' own records, and the series may have further members that aren't given here. A pair of members is compared in the methods that have both. The methods disagree on it if two put it in opposite orders, each by more than any stated margin, and it's otherwise too close to tell if one is within that margin. Signs are counted likewise. A percentage is null where the mean size is within the margin. Agreement between methods doesn't show that they're right.", "quantities": [{"quantity": "the polar phase's mean static permittivity", "methods_and_checks": ["DFT, for one domain at 0 K, from structures that the learned potential PET-MAD proposed. Each functional has its own relaxations. Against measurements, the static permittivity of stress-free cells in r²SCAN+rVV10 had errors of −31 to +145% (8 values) in HfO2 and its alloys and −11 to +27% (6 values) in ZrO2 and its alloys."], "members": [{"member": "Al", "r²SCAN+rVV10": 24.5, "r²SCAN": 26.2, "PBEsol": 25.5, "LDA": 23.6, "HSE06": 25.7}, {"member": "Sc", "r²SCAN+rVV10": 23.6, "r²SCAN": 24.5, "PBEsol": 25.0, "LDA": 23.4, "HSE06": 23.5}, {"member": "Y", "r²SCAN+rVV10": 23.7, "r²SCAN": 24.7, "PBEsol": 25.1, "LDA": 23.5, "HSE06": 23.7}, {"member": "La", "r²SCAN+rVV10": 25.2, "r²SCAN": 26.7, "PBEsol": 26.7, "LDA": 24.9, "HSE06": 26.1}], "agreement": {"margin": 0.2, "all methods": {"on_each_member's_sign": {"agree": 4, "disagree": 0}, "on_each_pair's_order": {"agree": 3, "disagree": 0, "too_close_to_tell": 3}}, "r²SCAN against r²SCAN+rVV10": {"on_each_member's_sign": {"agree": 4, "disagree": 0}, "on_each_pair's_order": {"agree": 5, "disagree": 0, "too_close_to_tell": 1}, "mean_difference": 1.27, "mean_absolute_difference_as_percent_of_the_mean_size": 5.3, "mean_absolute_difference_in_changes_between_members_as_percent_of_their_mean_size": 51.8}, "PBEsol against r²SCAN+rVV10": {"on_each_member's_sign": {"agree": 4, "disagree": 0}, "on_each_pair's_order": {"agree": 5, "disagree": 0, "too_close_to_tell": 1}, "mean_difference": 1.33, "mean_absolute_difference_as_percent_of_the_mean_size": 5.5, "mean_absolute_difference_in_changes_between_members_as_percent_of_their_mean_size": 26.8}, "LDA against r²SCAN+rVV10": {"on_each_member's_sign": {"agree": 4, "disagree": 0}, "on_each_pair's_order": {"agree": 3, "disagree": 0, "too_close_to_tell": 3}, "mean_difference": -0.4, "mean_absolute_difference_as_percent_of_the_mean_size": 1.6, "mean_absolute_difference_in_changes_between_members_as_percent_of_their_mean_size": 39.3}, "HSE06 against r²SCAN+rVV10": {"on_each_member's_sign": {"agree": 4, "disagree": 0}, "on_each_pair's_order": {"agree": 5, "disagree": 0, "too_close_to_tell": 1}, "mean_difference": 0.5, "mean_absolute_difference_as_percent_of_the_mean_size": 2.3, "mean_absolute_difference_in_changes_between_members_as_percent_of_their_mean_size": 85.7}}}, {"quantity": "the polar phase's e33, in C/m²", "methods_and_checks": ["DFT, for one domain at 0 K, from structures that the learned potential PET-MAD proposed. Each functional has its own relaxations. Signs are for an axis along the polarisation, as counted from the fluorite structure. This quantity wasn't checked against measurements in HfO2 or ZrO2."], "members": [{"member": "Al", "r²SCAN+rVV10": -1.95, "r²SCAN": -2.01, "PBEsol": -1.78, "LDA": -1.82, "HSE06": -2.04}, {"member": "Sc", "r²SCAN+rVV10": -1.58, "r²SCAN": -1.5, "PBEsol": -1.5, "LDA": -1.64, "HSE06": -1.48}, {"member": "Y", "r²SCAN+rVV10": -1.58, "r²SCAN": -1.47, "PBEsol": -1.48, "LDA": -1.64, "HSE06": -1.43}, {"member": "La", "r²SCAN+rVV10": -1.75, "r²SCAN": -1.76, "PBEsol": -1.62, "LDA": -1.79, "HSE06": -1.88}], "agreement": {"margin": 0.015, "all methods": {"on_each_member's_sign": {"agree": 4, "disagree": 0}, "on_each_pair's_order": {"agree": 5, "disagree": 0, "too_close_to_tell": 1}}, "r²SCAN against r²SCAN+rVV10": {"on_each_member's_sign": {"agree": 4, "disagree": 0}, "on_each_pair's_order": {"agree": 5, "disagree": 0, "too_close_to_tell": 1}, "mean_difference": 0.03, "mean_absolute_difference_as_percent_of_the_mean_size": 3.8, "mean_absolute_difference_in_changes_between_members_as_percent_of_their_mean_size": 46.9}, "PBEsol against r²SCAN+rVV10": {"on_each_member's_sign": {"agree": 4, "disagree": 0}, "on_each_pair's_order": {"agree": 5, "disagree": 0, "too_close_to_tell": 1}, "mean_difference": 0.12, "mean_absolute_difference_as_percent_of_the_mean_size": 7.0, "mean_absolute_difference_in_changes_between_members_as_percent_of_their_mean_size": 23.4}, "LDA against r²SCAN+rVV10": {"on_each_member's_sign": {"agree": 4, "disagree": 0}, "on_each_pair's_order": {"agree": 5, "disagree": 0, "too_close_to_tell": 1}, "mean_difference": -0.0075, "mean_absolute_difference_as_percent_of_the_mean_size": 4.2, "mean_absolute_difference_in_changes_between_members_as_percent_of_their_mean_size": 46.1}, "HSE06 against r²SCAN+rVV10": {"on_each_member's_sign": {"agree": 4, "disagree": 0}, "on_each_pair's_order": {"agree": 5, "disagree": 0, "too_close_to_tell": 1}, "mean_difference": 0.0075, "mean_absolute_difference_as_percent_of_the_mean_size": 6.9, "mean_absolute_difference_in_changes_between_members_as_percent_of_their_mean_size": 80.5}}}, {"quantity": "the polar phase's d33 with its plane clamped, in pm/V", "methods_and_checks": ["DFT, for one domain at 0 K, from structures that the learned potential PET-MAD proposed. Each functional has its own relaxations. Signs are for an axis along the polarisation, as counted from the fluorite structure. This quantity wasn't checked against measurements in HfO2 or ZrO2."], "members": [{"member": "Al", "note": "Its own record lists a doubt. The polar phase's softest strain has a modulus of 76 GPa in r²SCAN+rVV10, 52 GPa in r²SCAN, 72 GPa in PBEsol, 83 GPa in LDA and 44 GPa in HSE06, so the constants d that involve it are uncertain.", "r²SCAN+rVV10": -5.19, "r²SCAN": -5.5, "PBEsol": -4.88, "LDA": -4.75, "HSE06": -5.54}, {"member": "Sc", "r²SCAN+rVV10": -4.15, "r²SCAN": -3.92, "PBEsol": -4.09, "LDA": -4.33, "HSE06": -3.77}, {"member": "Y", "r²SCAN+rVV10": -4.23, "r²SCAN": -3.92, "PBEsol": -4.1, "LDA": -4.41, "HSE06": -3.69}, {"member": "La", "r²SCAN+rVV10": -4.9, "r²SCAN": -4.95, "PBEsol": -4.66, "LDA": -5.0, "HSE06": -5.36}], "agreement": {"margin": 0.05, "all methods": {"on_each_member's_sign": {"agree": 4, "disagree": 0}, "on_each_pair's_order": {"agree": 4, "disagree": 2}}, "r²SCAN against r²SCAN+rVV10": {"on_each_member's_sign": {"agree": 4, "disagree": 0}, "on_each_pair's_order": {"agree": 5, "disagree": 0, "too_close_to_tell": 1}, "mean_difference": 0.045, "mean_absolute_difference_as_percent_of_the_mean_size": 4.9, "mean_absolute_difference_in_changes_between_members_as_percent_of_their_mean_size": 56.5}, "PBEsol against r²SCAN+rVV10": {"on_each_member's_sign": {"agree": 4, "disagree": 0}, "on_each_pair's_order": {"agree": 5, "disagree": 0, "too_close_to_tell": 1}, "mean_difference": 0.185, "mean_absolute_difference_as_percent_of_the_mean_size": 4.0, "mean_absolute_difference_in_changes_between_members_as_percent_of_their_mean_size": 22.7}, "LDA against r²SCAN+rVV10": {"on_each_member's_sign": {"agree": 4, "disagree": 0}, "on_each_pair's_order": {"agree": 5, "disagree": 1}, "mean_difference": -0.005, "mean_absolute_difference_as_percent_of_the_mean_size": 4.9, "mean_absolute_difference_in_changes_between_members_as_percent_of_their_mean_size": 51.2}, "HSE06 against r²SCAN+rVV10": {"on_each_member's_sign": {"agree": 4, "disagree": 0}, "on_each_pair's_order": {"agree": 5, "disagree": 1}, "mean_difference": 0.0275, "mean_absolute_difference_as_percent_of_the_mean_size": 9.4, "mean_absolute_difference_in_changes_between_members_as_percent_of_their_mean_size": 98.4}}}, {"quantity": "the tetragonal phase's mean static permittivity", "methods_and_checks": ["DFT, for one domain at 0 K, from structures that the learned potential PET-MAD proposed. Each functional has its own relaxations. Against measurements, the static permittivity of stress-free cells in r²SCAN+rVV10 had errors of −31 to +145% (8 values) in HfO2 and its alloys and −11 to +27% (6 values) in ZrO2 and its alloys."], "members": [{"member": "Al", "note": "In every method the tetragonal cell has distorted with the cell's own period, and only 48 to 62% of the Hf and Zr that could have eight bonds keep them. That can halve its permittivity. In r²SCAN+rVV10 the tetragonal cell would deform if it were wholly free, so its permittivity is only that of a held cell. The other methods weren't tested for that.", "PBEsol": 55.5, "LDA": 41.5}, {"member": "Sc", "r²SCAN+rVV10": 52.4, "r²SCAN": 68.5, "PBEsol": 56.2, "LDA": 46.5, "HSE06": 59.4}, {"member": "Y", "r²SCAN+rVV10": 44.8, "r²SCAN": 52.1, "PBEsol": 45.6, "LDA": 38.1, "HSE06": 46.6}, {"member": "La", "note": "In PBEsol and HSE06 the tetragonal cell has distorted with the cell's own period, and only 72 to 76% of the Hf and Zr that could have eight bonds keep them. That can halve its permittivity. The other methods are in a less distorted form.", "r²SCAN+rVV10": 40.0, "r²SCAN": 44.2, "PBEsol": 40.4, "LDA": 39.6, "HSE06": 40.5}]}, {"quantity": "the monoclinic phase's mean static permittivity", "methods_and_checks": ["DFT, for one domain at 0 K, from structures that the learned potential PET-MAD proposed. Each functional has its own relaxations. Against measurements, the static permittivity of stress-free cells in r²SCAN+rVV10 had errors of −31 to +145% (8 values) in HfO2 and its alloys and −11 to +27% (6 values) in ZrO2 and its alloys."], "members": [{"member": "Al", "r²SCAN+rVV10": 19.0, "r²SCAN": 19.3, "PBEsol": 19.9, "LDA": 18.9, "HSE06": 18.7}, {"member": "Sc", "r²SCAN+rVV10": 19.0, "r²SCAN": 19.4, "PBEsol": 20.0, "LDA": 19.0, "HSE06": 18.6}, {"member": "Y", "r²SCAN+rVV10": 19.2, "r²SCAN": 19.6, "PBEsol": 20.1, "LDA": 19.0, "HSE06": 18.8}, {"member": "La", "r²SCAN+rVV10": 20.2, "r²SCAN": 21.1, "PBEsol": 21.1, "LDA": 19.9, "HSE06": 20.6}], "agreement": {"margin": 0.2, "all methods": {"on_each_member's_sign": {"agree": 4, "disagree": 0}, "on_each_pair's_order": {"agree": 3, "disagree": 0, "too_close_to_tell": 3}}, "r²SCAN against r²SCAN+rVV10": {"on_each_member's_sign": {"agree": 4, "disagree": 0}, "on_each_pair's_order": {"agree": 3, "disagree": 0, "too_close_to_tell": 3}, "mean_difference": 0.5, "mean_absolute_difference_as_percent_of_the_mean_size": 2.6, "mean_absolute_difference_in_changes_between_members_as_percent_of_their_mean_size": 47.4}, "PBEsol against r²SCAN+rVV10": {"on_each_member's_sign": {"agree": 4, "disagree": 0}, "on_each_pair's_order": {"agree": 3, "disagree": 0, "too_close_to_tell": 3}, "mean_difference": 0.925, "mean_absolute_difference_as_percent_of_the_mean_size": 4.8, "mean_absolute_difference_in_changes_between_members_as_percent_of_their_mean_size": 7.9}, "LDA against r²SCAN+rVV10": {"on_each_member's_sign": {"agree": 4, "disagree": 0}, "on_each_pair's_order": {"agree": 3, "disagree": 0, "too_close_to_tell": 3}, "mean_difference": -0.15, "mean_absolute_difference_as_percent_of_the_mean_size": 0.8, "mean_absolute_difference_in_changes_between_members_as_percent_of_their_mean_size": 26.3}, "HSE06 against r²SCAN+rVV10": {"on_each_member's_sign": {"agree": 4, "disagree": 0}, "on_each_pair's_order": {"agree": 3, "disagree": 0, "too_close_to_tell": 3}, "mean_difference": -0.175, "mean_absolute_difference_as_percent_of_the_mean_size": 1.9, "mean_absolute_difference_in_changes_between_members_as_percent_of_their_mean_size": 65.8}}}]}